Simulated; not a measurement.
{"formula": "C8H10N2O3", "space_group": "Cc", "property": "electric field gradients and quadrupole couplings", "method": {"name": "r²SCAN+rVV10", "program": "dft", "known_error": "In our tests on 74 crystals, 83 quadrupole couplings of various elements lay typically 10% from the measured ones, and within 25% four times in five, though small ones can be far off."}, "notes": ["The gradients are for atoms at rest. Vzz is the tensor's principal value of largest size. A coupling is the size of eQVzz/h, for the isotope's tabulated quadrupole moment Q (Stone, IAEA, INDC(NDS)-0833, 2021). A site's number counts its element's sites in the structure's order.", "Our tests had no ²H, and no ¹⁴N in a molecule. Where water or a CH₃, NH₃ or NH₄ group turns, a measured coupling is an average, and can be far smaller.", "The remaining notes are on the crystal's structure and ground state.", "In a crystal of molecules, the gap in r²SCAN+rVV10 was typically 35 to 45% narrower than by G₀W₀ in our tests."], "caution": "Some of these results are doubtful; see the notes after them.", "structure": {"cell": {"a": 13.727, "b": 8.477, "c": 8.012, "beta": 116.4}, "sites": [["C", "4a", 0, 0.0879, 0], ["C", "4a", 0.0083, 0.4231, 0.4257], ["C", "4a", 0.0742, 0.3137, 0.5848], ["C", "4a", 0.1081, 0.1166, 0.0255], ["C", "4a", 0.1907, 0.2035, 0.1573], ["C", "4a", 0.2494, 0.0864, 0.9702], ["C", "4a", 0.2575, 0.3986, 0.7152], ["C", "4a", 0.2822, 0.1833, 0.1209], ["H", "4a", 0.0273, 0.2691, 0.6545], ["H", "4a", 0.0578, 0.4685, 0.3612], ["H", "4a", 0.1063, 0.2143, 0.539], ["H", "4a", 0.1863, 0.2683, 0.2696], ["H", "4a", 0.2887, 0.0386, 0.8911], ["H", "4a", 0.3145, 0.4645, 0.4543], ["H", "4a", 0.3619, 0.2349, 0.1955], ["H", "4a", 0.4391, 0.1412, 0.8205], ["H", "4a", 0.4779, 0.3604, 0.6034], ["H", "4a", 0.4776, -0.023, 0.9744], ["O", "4a", 0.1437, 0.0449, 0.9099], ["O", "4a", 0.1643, 0.3972, 0.7303], ["O", "4a", 0.2712, 0.3352, 0.5898], ["N", "4a", 0.3347, 0.4792, 0.8602], ["N", "4a", 0.434, 0.4995, 0.3652]], "relaxed_in": "r²SCAN+rVV10", "starting_structure": "a measured one from the Crystallography Open Database"}, "values": {"sites": {"C1": {"Vzz_1e21_V_per_m2": 2.14, "asymmetry": 0.5}, "C2": {"Vzz_1e21_V_per_m2": 0.67, "asymmetry": 0.5}, "C3": {"Vzz_1e21_V_per_m2": 5.18, "asymmetry": 0.18}, "C4": {"Vzz_1e21_V_per_m2": 3.27, "asymmetry": 0.84}, "C5": {"Vzz_1e21_V_per_m2": 2.2, "asymmetry": 0.3}, "C6": {"Vzz_1e21_V_per_m2": -3.44, "asymmetry": 0.73}, "C7": {"Vzz_1e21_V_per_m2": 2.1, "asymmetry": 0.91}, "C8": {"Vzz_1e21_V_per_m2": 1.78, "asymmetry": 0.33}, "H1": {"Vzz_1e21_V_per_m2": 2.75, "asymmetry": 0.08, "isotope": "2H", "quadrupole_coupling_size_MHz": 0.19, "highest_NQR_line_MHz": 0.146}, "H2": {"Vzz_1e21_V_per_m2": 2.76, "asymmetry": 0.03, "isotope": "2H", "quadrupole_coupling_size_MHz": 0.19, "highest_NQR_line_MHz": 0.144}, "H3": {"Vzz_1e21_V_per_m2": 2.7, "asymmetry": 0.08, "isotope": "2H", "quadrupole_coupling_size_MHz": 0.187, "highest_NQR_line_MHz": 0.144}, "H4": {"Vzz_1e21_V_per_m2": 2.9, "asymmetry": 0.07, "isotope": "2H", "quadrupole_coupling_size_MHz": 0.2, "highest_NQR_line_MHz": 0.153}, "H5": {"Vzz_1e21_V_per_m2": 2.93, "asymmetry": 0.11, "isotope": "2H", "quadrupole_coupling_size_MHz": 0.203, "highest_NQR_line_MHz": 0.157}, "H6": {"Vzz_1e21_V_per_m2": 2.8, "asymmetry": 0.23, "isotope": "2H", "quadrupole_coupling_size_MHz": 0.194, "highest_NQR_line_MHz": 0.156}, "H7": {"Vzz_1e21_V_per_m2": 2.99, "asymmetry": 0.06, "isotope": "2H", "quadrupole_coupling_size_MHz": 0.207, "highest_NQR_line_MHz": 0.158}, "H8": {"Vzz_1e21_V_per_m2": 2.73, "asymmetry": 0.01, "isotope": "2H", "quadrupole_coupling_size_MHz": 0.189, "highest_NQR_line_MHz": 0.142}, "H9": {"Vzz_1e21_V_per_m2": 2.63, "asymmetry": 0.1, "isotope": "2H", "quadrupole_coupling_size_MHz": 0.182, "highest_NQR_line_MHz": 0.141}, "H10": {"Vzz_1e21_V_per_m2": 2.8, "asymmetry": 0.02, "isotope": "2H", "quadrupole_coupling_size_MHz": 0.194, "highest_NQR_line_MHz": 0.146}, "O1": {"Vzz_1e21_V_per_m2": 13.7, "asymmetry": 0.08, "isotope": "17O", "quadrupole_coupling_size_MHz": 8.48, "highest_NQR_line_MHz": 2.54}, "O2": {"Vzz_1e21_V_per_m2": 16.2, "asymmetry": 0.54, "isotope": "17O", "quadrupole_coupling_size_MHz": 10.0, "highest_NQR_line_MHz": 2.87}, "O3": {"Vzz_1e21_V_per_m2": -13.0, "asymmetry": 0.56, "isotope": "17O", "quadrupole_coupling_size_MHz": 8.06, "highest_NQR_line_MHz": 2.29}, "N1": {"Vzz_1e21_V_per_m2": -9.16, "asymmetry": 0.58, "Vzz_axis": "at 86° to the line to its nearest atom, an H", "isotope": "14N", "quadrupole_coupling_size_MHz": 4.53, "highest_NQR_line_MHz": 4.05}, "N2": {"Vzz_1e21_V_per_m2": -10.4, "asymmetry": 0.45, "Vzz_axis": "at 41° to its shortest bond (to C)", "isotope": "14N", "quadrupole_coupling_size_MHz": 5.14, "highest_NQR_line_MHz": 4.43}}}, "ground_state": {"method": "r²SCAN+rVV10", "program": "dft", "energy_above_hull_meV_per_atom": 275, "magnetic_order": "none"}, "notes_on_the_results": {"notes": ["By Löwdin's projections, N1's p orbital along the axis of Vzz holds 1.60 electrons, and the two across it 1.18 each on average; N2's p orbital along the axis of Vzz holds 1.57 electrons, and the two across it 1.10 each on average. These counts move charge from anions to cations, so they compare only between sites with like neighbours, and to about 0.03 electron. In our tests such counts followed large changes of a gradient, but not always those of about 10%.", "Where the asymmetry is near 1, Vzz's sign and axis say little.", "The remaining notes are on the crystal's structure and ground state.", "Its volume ends 11% smaller and its cell's b ends 9% shorter than in the measured structure from which it began. The calculation leaves out thermal and zero-point expansion."]}, "run_times": {"this_property": ["r²SCAN+rVV10 single point with electric field gradients (46 atoms, 96 k-points): 35 s on 16 vCPUs (Intel Xeon).", "r²SCAN+rVV10 single point (46 atoms, 96 k-points): 30 s on 16 vCPUs (AMD EPYC).", "Together these used 17 vCPU-minutes."]}}